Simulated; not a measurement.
{"formula": "MgHf2O5", "space_group": "Cmcm", "property": "point defect", "of": {"defect": "Al on Hf's site"}, "method": {"name": "HSE06 supercell at one k-point, with the atoms held where r²SCAN left them after a search in PBEsol, and corrected for its size", "program": "VASP 6.6.1, with our DFT code for the band gap and the permittivities, and pydefect 0.10.1 for the correction", "known_error": "Only two deep acceptors' levels were checked, which were 0.06 and 0.13 eV deeper than measured."}, "notes": ["Charges from +3 to −1 were calculated, in a supercell of 80 atoms whose images lie 10.3 Å apart. There, at one mean-value k-point, away from Γ, VASP relaxed 17 defect structures with PBEsol, and then, with r²SCAN, the best at each charge that the defect held. A relaxation stops, often at its first step in the second functional, once it is predicted to gain under 4 meV more in the first or 8 meV in the second, and that gain is counted. One that runs out of steps may have up to 50 meV left. The size correction (after Kumagai and Oba) uses a static permittivity of 11.0 to 13.0 by axis.", "VASP then ran HSE06 on four of the defect's structures and on the perfect cell, with the atoms held. Those are the states that were stable in r²SCAN or might become so, and the hybrid hasn't tested any other charge. The valence-band top is the perfect cell's highest level, moved by r²SCAN's step from its k-point to the true top, and the gap of 6.5 eV is HSE06's by our DFT code. These values leave out spin–orbit coupling, which hardly changes the ground state's gap.", "This Al has no valence electron left to give once the defect's charge is −1, so at +1 the further holes are on the host's atoms. Only the nearest neighbours are listed, so longer bonds may be left out.", "The remaining notes are on the crystal's structure and ground state.", "The gap in r²SCAN is typically 20 to 30% too narrow, by our tests."], "caution": "Some of these results are doubtful; see the notes after them.", "structure": {"cell": {"a": 3.953, "b": 10.297, "c": 10.407}, "sites": [["Mg", "4c", 0, 0.1854, 0.25], ["Hf", "8f", 0, 0.1369, 0.5684], ["O", "4c", 0, 0.7717, 0.25], ["O", "8f", 0, 0.0491, 0.1136], ["O", "8f", 0, 0.3063, 0.0672]], "relaxed_in": "r²SCAN", "starting_structure": "a guess, made by putting other elements into another crystal's structure, and relaxing or resizing it with learned potentials"}, "values": {"host_band_gap_eV": 6.45, "stable_charges": [1, -1], "further_charges_may_be_stable": true, "transition_levels": [{"charges": "+1/-1", "above_valence_band_eV": 1.68, "below_conduction_band_eV": 4.77}]}, "ground_state": {"method": "r²SCAN", "program": "our DFT code", "energy_above_hull_meV_per_atom": 42, "magnetic_order": "none"}, "notes_on_the_results": {"notes": ["A charge of +2 isn't counted, since in r²SCAN the last carrier at +2 lies on the host, and is repelled by the defect.", "As the Fermi level rises through the gap, the defect's charge seems to go from +2 to +1, then −1. (+2/+1) isn't settled, and came out 0.23 eV above the valence-band top and 6.22 eV below the conduction-band bottom. (+1/−1) lies 1.68 eV above the valence-band top and 4.77 eV below the conduction-band bottom. It takes more than one electron at once (negative U), and there the charge 0 lies 0.27 eV higher.", "Counting from the valence-band top, the study from r²SCAN's energies, in the same gap, has (+2/+1) at 0.46 eV; (+1/−1) at 1.53 eV. Not all of that study's levels are settled.", "At a charge of −1, it has 6 O at 1.85 to 2.28 Å, where Hf had 6 O at 1.97 to 2.24 Å. At a charge of +1, it has 5 O at 1.81 to 1.92 Å, where Hf had 6 O at 1.97 to 2.24 Å (of which 1 O is now 2.68 Å away), and lies 0.5 Å off the site, and one O atom has moved 1.2 Å off its site, and two O have formed a bond of 1.54 Å. At a charge of +2, with one unpaired electron and 76% of the atoms' spin on two O, it has 5 O at 1.77 to 1.88 Å, where Hf had 6 O at 1.97 to 2.24 Å (of which 1 O is now 2.74 Å away), and lies 0.7 Å off the site, and one O atom has moved 1.4 Å off its site, and two O have formed a bond of 1.42 Å.", "At a charge of +2, HSE06 leaves a force of 2.5 eV/Å, net of any in the perfect cell, on an atom, so that state might gain up to some tenths of an eV by relaxing.", "That near the valence-band top, and at so high a charge, (+2/+1) may not lie in the gap at all, given the error of the correction for the cell's size.", "HSE06 often makes so wide a gap too narrow, by a few tenths of an eV or, in the widest, by over 2 eV, so levels may lie further from one edge or both than is given, and one just inside the true gap may be missed."]}, "run_times": {"this_property": ["Our DFT code, r²SCAN single point (16 atoms, 48 k-points): 11 s on 4 vCPUs (AMD EPYC).", "Our DFT code, HSE06 single point with band energies (16 atoms, 24 k-points, bands at 2 k-points): 48 s on 16 vCPUs (AMD EPYC).", "Our DFT code, r²SCAN single point with band energies (16 atoms, 96 k-points, bands at 4 k-points): 11 s on 4 vCPUs (AMD EPYC).", "Our DFT code, r²SCAN DFPT Γ-point phonons, permittivity and Born charges with their ground state (16 atoms, 48 k-points, further k-points of its own for the field's response): 34 s on 16 vCPUs (AMD EPYC).", "pydefect, finite-size charge corrections, 21 runs: 2 to 4 s each on 4 vCPUs (AMD EPYC), summing to 52 s.", "Its runs, timed or not, include those on the perfect crystal, and the semilocal search for the defect's structures."]}}